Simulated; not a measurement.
{"material": "a (111) superlattice of perovskite SrTiO₃ and BaTiO₃, with 1 and 1 planes of cations in turn, stress-free", "wanted": "its permittivity, soft modes and gap, as a capacitor's dielectric", "series": ["a (hkl) superlattice of perovskite SrTiO₃ and BaTiO₃, with 1 and 1 planes of cations in turn, stress-free: the layers' plane changes", "a (111) superlattice of perovskite SrTiO₃ and another oxide, with 1 and 1 planes of cations in turn, stress-free: that oxide changes", "a (111) superlattice of perovskite SrTiO₃ and BaTiO₃, stress-free: the number of planes of each changes"], "method": "Plane-wave PAW DFT in VASP 6.6.1 (a patched build, r10), at 0 K and without spin, in a neutral periodic cell, Sr₄Ba₄Ti₈O₂₄. It has a cutoff of 600 eV, mostly the GW potentials, a correction for Pulay stress, and 8 k-points, moved a quarter of a step off Γ. The learned potential PET-MAD searched for distortions from 34 shaken starts, and PBEsol relaxed its lowest minimum. Each functional relaxed the atoms and the lattice itself, and went on downhill wherever a vibration at Γ was unstable, alone or with a strain, whose stiffness was taken from the learned potential. So only distortions with this cell's period were tried. Force constants are by central differences: along all 117 directions in PBEsol, and along the soft and polar ones (13 in r²SCAN+rVV10 and 13 in the LDA) in the others, with PBEsol's between the rest. Optical permittivities and Born charges are by perturbation theory, which VASP doesn't have for meta-GGAs. So each permittivity that is labelled r²SCAN+rVV10 has that functional's structure and forces, but PBEsol's optical part and Born charges on that structure. For fields of 1 MV/cm, the atoms are relaxed at fixed strain under the field's forces on their zero-field Born charges, with the symmetry that the field leaves. Gaps are on a finer mesh through Γ. A hybrid's is for the r²SCAN+rVV10 structure, as PBEsol's gap there plus the hybrid's change from it on a coarse mesh. The dielectric-dependent hybrid is PBE0 with its share of exact exchange set to 1 over PBEsol's mean optical permittivity there.", "definitions": "Permittivities are relative and at fixed strain, for one domain with classical ions at 0 K, and have no part from moving walls, hopping defects or carriers. a, b and c are the conventional axes of the ideal perovskite structure, as this cell deforms them. Where it shears them, values along a, b and c are along the three perpendicular directions that lie nearest to them. A mean is a third of the trace. A numerical range is for every force constant being 0.1 eV/Å² stiffer or softer, and a permittivity is given as over a value where a direction that carries a dipole is too flat to resolve. The permittivity between two fields is the change in electric displacement over the change in field, each applied to the relaxed cell. An axis's soft mode is the lowest transverse vibration that gives at least a tenth of the ions' permittivity along it, or else the one that gives most. Where several give about a tenth, a slight change in the forces can change which that is. A negative frequency is an imaginary one. A polar distortion is one that allows a polarisation which the ions on their ideal sites wouldn't, and may be only a dopant's off-centring. Shifts are from the nearest ideal sites, less the anions' mean shift. Their polarisation has no part from the electrons, and includes that of the atoms that move around a dopant or vacancy, which isn't ferroelectricity. Space groups hold within 0.012 Å, and coordinations are Hoppe's effective ones. A cell's framework is the bonds of the cations on Ti's sites, up to 1.3 times each one's mean length. The cell counts as its phase while it keeps most of the ideal framework's bonds, gains few others, and keeps roughly its shape, so it may be tilted, distorted, or rebuilt around a dopant.", "known_errors": ["Against measurements, where the first method is judged by marks that were set beforehand. In these checks alone, a cell with any polar distortion counts as having a 1/ε of 0, since none of the measured crystals is ferroelectric.", "1/ε of titanates and KTaO₃ at room temperature, in r²SCAN+rVV10, PBEsol and the LDA: 5 values are off by a mean 46%, 61% and 32%, or with signs −43%, −61% and −12% (mark 20%). That misses. Scored again afterwards, with each polar cell's own permittivity: 5 values are off by a mean 36%, 42% and 32%, or with signs −33%, −41% and −12%.", "1/ε of rutile, titanates and BaZrO₃ under 50 K, in r²SCAN+rVV10, PBEsol and the LDA: 6 values are off by a mean 32%, 49% and 31%, or with signs −27%, −49% and −2.7% (mark 20%). That misses.", "1/ε between undoped oxides or their axes, in r²SCAN+rVV10, PBEsol and the LDA: 20 changes are off by 23%, 24% and 26% of their mean size (mark 50%); the sign is right in 20, 20 and 20 of 20 (mark 80%). That passes. Scored again afterwards, with each polar cell's own permittivity: 20 changes are off by 24%, 26% and 26% of their mean size; the sign is right in 20, 19 and 20 of 20.", "Whether a crystal, alloy or strained film is ferroelectric when cold, in r²SCAN+rVV10, PBEsol and the LDA: it's right in 17, 15 and 17 of 19 (mark 80%). That passes.", "SrTiO₃'s permittivity between ±1 MV/cm at room temperature, from a fit that is probably extrapolated, and which of two directions in rutile a field lowers more, in r²SCAN+rVV10, PBEsol and the LDA: 1 value is off by 39%, 54% and 17%, or with signs 39%, 54% and 17% (mark 30%); the sign is right in 1, 1 and 1 of 1 (mark 100%). That misses.", "Undoped oxides' soft modes at room temperature, in r²SCAN+rVV10, PBEsol and the LDA: 11 values are off by a mean 17%, 27% and 15%, or with signs −14%, −27% and −9% (mark 15%). That misses.", "Undoped oxides' lattice constants at room temperature, in r²SCAN+rVV10, PBEsol and the LDA: 12 values are off by a mean 0.2%, 0.3% and 1.2%, or with signs −0.2%, −0.3% and −1.2% (mark 0.5%). That passes.", "Undoped oxides' optical permittivity, which for the first method is PBEsol's on its structure, in r²SCAN+rVV10, PBEsol and the LDA: 7 values are off by a mean 15%, 16% and 15%, or with signs 15%, 16% and 15% (mark 10%). That misses.", "Undoped oxides' gaps, mostly optical ones, in HSE06, the dielectric-dependent hybrid, r²SCAN+rVV10, PBEsol and the LDA: 18 values are off by a mean 8%, 6%, 29%, 42% and 40%, or with signs −2.6%, 3.0%, −29%, −42% and −40% (mark 10%); 11 changes are off by 38%, 20%, 38%, 48% and 43% of their mean size (mark 50%); the sign is right in 10, 11, 10, 9 and 10 of 11 (mark 80%). That passes.", "No superlattice has a check against measurements.", "Undoped SrTiO₃ is slightly ferroelectric here in r²SCAN+rVV10 and PBEsol, but not in the LDA, so a change that undoes this can raise its permittivity. The real crystal isn't polar even when cold, because of its ions' quantum motion, which is left out here.", "A ferroelectric cell's permittivity is that of one frozen domain. So a dopant or strain that makes it more polar can lower it here, and yet raise it at room temperature, by bringing the Curie point nearer. No such permittivity has a check against measurements.", "A finer k-mesh moved a soft mode's force constant by up to 0.1 eV/Å² in rutile, anatase and SrTiO₃, which is about 3% of a permittivity of 100, and 30% of one of 1,000. Equivalent axes can differ by as much. Four cases were repeated whole on finer meshes, which moved their gaps by under 1%.", "In the first 63 repeats in Quantum ESPRESSO, with other potentials, PBEsol's 1/ε differed by a median 3%. Soft crystals differed more: KTaO₃'s permittivity was about 330 here and 2,500 there, and BaO's 109 and 75.", "The learned potential slightly favours polar forms. Of the first 135 cells that were searched again from another seed, two ended lower, by 1 and 4 meV per formula unit. "], "doubts": ["Some of these results are doubtful; see the notes after them."], "static_permittivity_normal_to_the_layers": {"r²SCAN+rVV10": 60.6, "PBEsol": 63.3, "LDA": 141}, "static_permittivity_along_a_b_c": {"r²SCAN+rVV10": [108, 108, 108], "PBEsol": [112, 112, 112], "LDA": [252, 252, 252]}, "mean_static_permittivity": {"r²SCAN+rVV10": 108, "PBEsol": 112, "LDA": 252}, "principal_static_permittivities": {"r²SCAN+rVV10": [60.6, 132, 132], "PBEsol": [63.3, 136, 136], "LDA": [141, 308, 308]}, "optical_permittivity_along_a_b_c": {"PBEsol on the r²SCAN+rVV10 structure": [6.11, 6.11, 6.11], "PBEsol": [6.11, 6.11, 6.11], "LDA": [6.35, 6.35, 6.35]}, "normal to the layers": {"static_permittivity's_numerical_range": {"r²SCAN+rVV10": [59.1, 62.1], "PBEsol": [61.6, 65.1], "LDA": [133, 149]}, "permittivity_between_fields_of_±1_MV_per_cm": {"r²SCAN+rVV10": 65.5, "PBEsol": 68.4, "LDA": 330}, "polarisation_gained_in_each_field_uC_per_cm2": {"r²SCAN+rVV10": [6.84, 4.59], "PBEsol": [7.25, 4.69], "LDA": [50.03, 8.22]}, "energy_stored_in_each_field_J_per_cm3": {"r²SCAN+rVV10": [3.76, 2.19], "PBEsol": [4.0, 2.2], "LDA": [3.73, 3.61]}}, "soft_mode_along_a_b_c_per_cm": {"r²SCAN+rVV10": [111, 111, 111], "PBEsol": [105, 105, 105], "LDA": [82, 82, 82]}, "its_share_of_the_ions'_permittivity": {"r²SCAN+rVV10": [0.18, 0.18, 0.18], "PBEsol": [0.33, 0.33, 0.33], "LDA": [0.63, 0.63, 0.63]}, "the_cell's_lowest_and_highest_optical_vibration_per_cm": {"PBEsol": [85, 794]}, "gap_eV": {"r²SCAN+rVV10": 2.52, "PBEsol": 2.14, "LDA": 1.96, "HSE06": 3.63, "dielectric-dependent hybrid": 3.6}, "dielectric-dependent_hybrid's_share_of_exact_exchange": 0.164, "space_group": {"r²SCAN+rVV10": "R3m, with a polar distortion", "PBEsol": "R3m, with a polar distortion", "LDA": "R3m, with a polar distortion"}, "a_b_c_A": {"r²SCAN+rVV10": [3.952, 3.952, 3.952], "PBEsol": [3.943, 3.943, 3.943], "LDA": [3.903, 3.903, 3.903]}, "angles_deg": {"r²SCAN+rVV10": [89.9, 89.9, 89.9], "PBEsol": [89.9, 89.9, 89.9], "LDA": [90.0, 90.0, 90.0]}, "volume_per_formula_unit_A3": {"r²SCAN+rVV10": 61.72, "PBEsol": 61.29, "LDA": 59.45}, "mean_polar_shift_of_Ti_along_a_b_c_A": {"r²SCAN+rVV10": [-0.077, -0.077, -0.077], "PBEsol": [-0.078, -0.078, -0.078], "LDA": [-0.05, -0.05, -0.05]}, "polarisation_of_the_ions'_shifts_by_formal_charges_uC_per_cm2": {"r²SCAN+rVV10": 18.4, "PBEsol": 19.3, "LDA": 12.9}, "mean_angle_at_the_anions_that_join_octahedra_deg": {"r²SCAN+rVV10": 174.0, "PBEsol": 173.8, "LDA": 175.9}, "what_explains_them_in_r²SCAN+rVV10": {"by_element": {"Sr": {"mean_bond_A": 2.787, "shortest_bond_A": 2.709, "coordination": 11.8, "largest_shift_A": 0.11, "mean_PBEsol_born_charge_along_a_b_c_e": [2.6, 2.6, 2.6]}, "Ba": {"mean_bond_A": 2.793, "shortest_bond_A": 2.75, "coordination": 11.9, "largest_shift_A": 0.07, "mean_PBEsol_born_charge_along_a_b_c_e": [2.76, 2.76, 2.76]}, "Ti": {"mean_bond_A": 1.956, "shortest_bond_A": 1.894, "coordination": 5.6, "largest_shift_A": 0.13, "mean_PBEsol_born_charge_along_a_b_c_e": [6.68, 6.68, 6.68]}, "O": {"largest_shift_A": 0.01, "mean_PBEsol_born_charge_along_a_b_c_e": [-3.12, -3.12, -3.12]}}, "framework's_bonds": {"ideal": 48, "lost": 0, "new": 0}, "valence_edge": {"over_the_mean_potential_at_the_oxygen_cores_eV": 122.14, "elements'_shares": {"O": 0.99}}, "conduction_edge": {"over_the_mean_potential_at_the_oxygen_cores_eV": 124.66, "elements'_shares": {"Ti": 0.91, "O": 0.07}}}, "changes": {"from": "perovskite SrTiO₃, stress-free", "1000 over the mean static permittivity": {"r²SCAN+rVV10": 7.7, "PBEsol": 5.9, "LDA": 2.5, "methods_agree_on_the_sign": "yes"}, "the gap, in eV": {"r²SCAN+rVV10": 0.14, "PBEsol": 0.02, "LDA": -0.02, "HSE06": 0.14, "dielectric-dependent hybrid": 0.18, "methods_agree_on_the_sign": "too close to tell"}}, "r²SCAN+rVV10_structure": {"cell_A": [[7.904, 0.007, 0.007], [0.007, 7.904, 0.007], [0.007, 0.007, 7.904]], "fractional_positions": {"Sr": "0.9954 0.9954 0.9954; 0.9954 0.4954 0.4954; 0.4954 0.9954 0.4954; 0.4954 0.4954 0.9954", "Ba": "0.9980 0.9980 0.4980; 0.9980 0.4980 0.9980; 0.4980 0.9980 0.9980; 0.4980 0.4980 0.4980", "Ti": "0.2436 0.2436 0.2436; 0.2435 0.2435 0.7435; 0.2435 0.7435 0.2435; 0.2436 0.7436 0.7436; 0.7435 0.2435 0.2435; 0.7436 0.2436 0.7436; 0.7436 0.7436 0.2436; 0.7435 0.7435 0.7435", "O": "0.2534 0.2534 0.0042; 0.0042 0.2534 0.2534; 0.2534 0.0042 0.2534; 0.2522 0.2522 0.5042; 0.0042 0.2522 0.7522; 0.2522 0.0042 0.7522; 0.2522 0.7522 0.0042; 0.0042 0.7522 0.2522; 0.2522 0.5042 0.2522; 0.2534 0.7534 0.5042; 0.0042 0.7534 0.7534; 0.2534 0.5042 0.7534; 0.7522 0.2522 0.0042; 0.5042 0.2522 0.2522; 0.7522 0.0042 0.2522; 0.7534 0.2534 0.5042; 0.5042 0.2534 0.7534; 0.7534 0.0042 0.7534; 0.7534 0.7534 0.0042; 0.5042 0.7534 0.2534; 0.7534 0.5042 0.2534; 0.7522 0.7522 0.5042; 0.5042 0.7522 0.7522; 0.7522 0.5042 0.7522"}}, "notes_on_the_results": {"doubts": ["The functionals differ more than twofold on the static permittivity normal to the layers.", "In the LDA a field of 1 MV/cm seems to switch the cell to another polarisation or form, which may even lie slightly lower, so the permittivity between the fields includes that jump, and may not be reversible.", "In r²SCAN+rVV10, PBEsol and the LDA the cell is polar, so its permittivity may be a frozen ferroelectric's, and far from that at room temperature."]}, "run_times": ["a search with the learned potential PET-MAD, 3 runs (20 to 40 atoms): 81 to 162 s each on 16 vCPUs (AMD EPYC).", "PBEsol relaxation in VASP, 2 runs (40 atoms): 352 to 468 s each on 32 vCPUs (AMD EPYC).", "PBEsol forces on displaced atoms in VASP (40 atoms): 1,438 s on 32 vCPUs (AMD EPYC).", "r²SCAN+rVV10 relaxation in VASP (40 atoms): 1,411 s on 32 vCPUs (Intel Xeon).", "PBEsol permittivity and Born charges by perturbation theory in VASP, 2 runs (40 atoms): 1,648 to 1,901 s each on 32 vCPUs (AMD EPYC).", "r²SCAN+rVV10 forces on displaced atoms in VASP, 2 runs (40 atoms): 804 to 1,386 s each on 32 vCPUs (AMD EPYC).", "r²SCAN+rVV10 relaxation under constant forces in VASP, 2 runs (40 atoms): 1,716 to 1,719 s each on 32 vCPUs (AMD EPYC).", "r²SCAN+rVV10 levels on a fine mesh in VASP (40 atoms): 1,061 s on 32 vCPUs (AMD EPYC).", "PBEsol relaxation under constant forces in VASP, 2 runs (40 atoms): 450 to 674 s each on 32 vCPUs (AMD EPYC).", "PBEsol levels on a fine mesh in VASP, 2 runs (40 atoms): 600 to 726 s each on 32 vCPUs (AMD EPYC, Intel Xeon).", "LDA relaxation in VASP (40 atoms): 644 s on 32 vCPUs (AMD EPYC).", "LDA forces on displaced atoms in VASP (40 atoms): 475 s on 32 vCPUs (Intel Xeon).", "LDA permittivity and Born charges by perturbation theory in VASP (40 atoms): 1,959 s on 32 vCPUs (AMD EPYC).", "LDA relaxation under constant forces in VASP, 2 runs (40 atoms): 430 to 1,272 s each on 32 vCPUs (AMD EPYC).", "LDA levels on a fine mesh in VASP (40 atoms): 516 s on 32 vCPUs (AMD EPYC).", "HSE06 single point in VASP, 3 runs (20 to 40 atoms): 371 to 923 s each on 32 vCPUs (AMD EPYC).", "dielectric-dependent hybrid single point in VASP (40 atoms): 1,157 s on 32 vCPUs (AMD EPYC).", "PBEsol relaxation in VASP, 6 runs (20 atoms): 125 to 316 s each on 16 vCPUs (AMD EPYC, Intel Xeon).", "PBEsol forces on displaced atoms in VASP, 4 runs (20 atoms): 767 to 1,289 s each on 16 vCPUs (AMD EPYC).", "r²SCAN+rVV10 relaxation in VASP, 3 runs (20 atoms): 293 to 1,237 s each on 16 vCPUs (AMD EPYC).", "PBEsol permittivity and Born charges by perturbation theory in VASP, 2 runs (20 atoms): 1,120 to 1,308 s each on 16 vCPUs (AMD EPYC, Intel Xeon).", "r²SCAN+rVV10 forces on displaced atoms in VASP, 5 runs (20 atoms): 593 to 859 s each on 16 vCPUs (AMD EPYC).", "LDA relaxation in VASP, 2 runs (20 atoms): 174 to 856 s each on 16 vCPUs (AMD EPYC, Intel Xeon).", "LDA forces on displaced atoms in VASP, 3 runs (20 atoms): 135 to 547 s each on 16 vCPUs (AMD EPYC).", "PBEsol levels on a fine mesh in VASP, 2 runs (20 atoms): 176 to 291 s each on 16 vCPUs (AMD EPYC)."]}